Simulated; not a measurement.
{"material": "ZrO2 with La on 6.25% of the cation sites and compensating vacancies on 1.56% of the O sites, as a (001) film at +2% biaxial strain", "series": ["Fluorite oxides with 2 La on cation sites and 1 anion vacancy, in a cell of 32 formula units, as a (001) film at +2% strain: the host changes", "ZrO2 with 2 X on cation sites and 1 anion vacancy, in a cell of 32 formula units, as a (001) film at +2% strain: the element X changes", "ZrO2 with 2 La on cation sites and 1 anion vacancy, in a cell of 32 formula units, as a (001) film: the strain changes", "ZrO2 with 2n La on cation sites and n anion vacancies, in a cell of 32 formula units, as a (001) film at +2% strain: the number n changes"], "method": "Plane-wave PAW DFT in our DFT code, with static nuclei, in a neutral periodic cell of 32 formula units, Zr30La2O63. Structures were searched with the learned potential PET-MAD, which also proposed the steps, and relaxed on r²SCAN+rVV10's forces at the k-point (¼, ¼, ¼). Values in r²SCAN, PBEsol and LDA are each relaxed again in that functional, on its own lattice, and HSE06's are single points on the r²SCAN+rVV10 structures. Energies, gaps and charges are taken on four k-points that include Γ, after a search for lower electronic states, which also tries spin in the main method, and in the others if the gap is narrow. A gap is between the last filled and the first empty level there, a defect's included. The smooth cutoff is centred at 570 eV, or 510 eV in HSE06. The film is a bulk cell with no surfaces, whose plane is held at this strain from the same composition's stress-free polar phase (positive is tensile). It can stretch and shear out of that plane. The polar phase's long axis is a, its polar and spacer layers alternate along b, and its polar axis is c. Space groups are those of the pure oxides. Each phase was tested for a plateau by relaxing its atoms further, towards 0.001 eV/Å, and then its cell if they moved, and any fall of over 0.5 meV per formula unit was kept. The cations are in one fixed quasi-random arrangement. Coordinations are Hoppe's effective ones, with their weighted bond lengths. PET-MAD tried each compensating vacancy or guest anion on each site in turn, separately in each stress-free phase. The search for the tetragonal phase leans against forms in which Hf and Zr lose their eighth bond, and of two searches for a sevenfold phase, one that keeps it whole is preferred to one that half collapses. Each rival phase is clamped to the same plane, in the lowest of the orientations that fit it best. The polar phase has the film's named orientation, and is listed again in its own lowest one, which is the fair match for its rivals. Lattices are in the first one's axes. The orientations that are tried follow the pure phase's shape and symmetry, so with dopants or vacancies an untried one can lie lower. The other methods keep the main one's orientations, which needn't be their lowest, as the functionals differ in how far they favour a denser one. A phase that wasn't found may last in an orientation that fits less well. Two cells' levels are lined up by the mean electrostatic potential at their O atoms. There is no vibrational, surface or interface energy.", "known_errors": ["The checks against measurements give mean differences, for r²SCAN+rVV10 unless another method is named. Our marks were set beforehand. A value's is in brackets, and changes between compositions or stresses have to be within 50% of their size, with 80% going the right way.", "The polar phase's lattice constants, against measured ones of HfO2 with Ce, Y or Zr and of ZrO2: 0.6% off on 16 values (mark 1%). This met our marks.", "The HSE06 gap, against a film of Hf0.5Zr0.5O2: 6% too high on 1 value (mark 10%). This met our marks.", "The tetragonal phase's energy over the monoclinic's at 0 K, against the heats of that change in hot HfO2 and ZrO2: 28% too high on 2 values (mark 30%); the change is 98% off. This missed our marks.", "Whether the dopants with which one lab found a high remanent polarisation (Y, La, Sr, Ba, Nd, Sm and Er) favour polar over monoclinic HfO2, at 6.25%, more than those with a low one (Al, Ga, In, Mg, Co and Ni): 42 of 42 pairs go the right way. This met our marks. The order within either group wasn't tested.", "Which way HfO2's phases move with more Y, Sr, Ba, Mg or Ce, against experiment: 5 of 6 go the right way. This met our marks. The wrong one is Mg's.", "Other dopants weren't checked, nor the effects of vacancies or strain.", "VASP's r²SCAN+rVV10 differs by 6% on 23 energies (of 36 meV per formula unit on average).", "In undoped crystals, on 33 energies (of 47 meV per formula unit on average), the differences from the RPA are 6% for r²SCAN+rVV10, 33% for r²SCAN, 13% for PBEsol, 35% for LDA and 50% for HSE06.", "A doped cell's stress-free phases are searched twice, the second time harder. So a lower form may remain.", "Another quasi-random arrangement of the dopants changed 84 energies between phases by 24% on average, and 28 meV per formula unit at most."], "energy_over_the_polar_phase_meV_per_formula_unit": {"monoclinic (P2₁/c)": {"r²SCAN+rVV10": -34.1, "r²SCAN": -49.6, "PBEsol": -52.0, "LDA": -40.0, "HSE06": -66.8, "methods_agree_on_the_sign": "yes"}, "antipolar orthorhombic (Pbca)": {"r²SCAN+rVV10": -14.6, "r²SCAN": -7.3, "PBEsol": -12.2, "LDA": -17.1, "HSE06": -3.5, "methods_agree_on_the_sign": "yes"}, "best-oriented polar": {"r²SCAN+rVV10": -14.1, "r²SCAN": -13.8, "PBEsol": -13.1, "LDA": -13.3, "HSE06": -14.4, "methods_agree_on_the_sign": "yes"}}, "lowest_of_these": {"r²SCAN+rVV10": "monoclinic", "r²SCAN": "monoclinic", "PBEsol": "monoclinic", "LDA": "monoclinic", "HSE06": "monoclinic"}, "changes": {"from": "ZrO2 with La on 6.25% of the cation sites and compensating vacancies on 1.56% of the O sites, as a (001) film at 0% biaxial strain", "the monoclinic (P2₁/c) phase's energy over that of the polar phase in the film's named orientation, in meV per formula unit": {"r²SCAN+rVV10": -27.4, "r²SCAN": -31.3, "PBEsol": -29.9, "LDA": -29.5, "HSE06": -40.1, "methods_agree_on_the_sign": "yes"}, "the antipolar orthorhombic (Pbca) phase's energy over that of the polar phase in the film's named orientation, in meV per formula unit": {"r²SCAN+rVV10": -9.4, "r²SCAN": -6.2, "PBEsol": -9.1, "LDA": -11.7, "HSE06": -5.0, "methods_agree_on_the_sign": "yes"}, "the best-oriented polar phase's energy over that of the polar phase in the film's named orientation, in meV per formula unit": {"r²SCAN+rVV10": -14.1, "r²SCAN": -13.8, "PBEsol": -13.1, "LDA": -13.3, "HSE06": -14.4, "methods_agree_on_the_sign": "yes"}, "the polar phase's gap, in eV": {"r²SCAN+rVV10": -0.05, "r²SCAN": -0.04, "PBEsol": -0.03, "LDA": -0.05, "HSE06": -0.05, "methods_agree_on_the_sign": "too close to tell"}, "the polar phase's last filled and first empty levels, in eV": {"HSE06": [-0.04, -0.09]}}, "phases": {"polar orthorhombic (Pca2₁)": {"search": "PET-MAD relaxed 17 starts, of which 17 kept this phase, and r²SCAN+rVV10 refined 1.", "r²SCAN+rVV10": {"a_b_c_A": [5.406, 5.188, 5.07], "angles_deg": [89.8, 90.0, 90.0], "volume_per_cation_site_A3": 35.55, "by_element": {"La": {"coordination": 6.6, "bond_A": 2.411, "bader_charge_e": 2.15}, "Zr": {"coordination": 6.4, "bond_A": 2.152, "bader_charge_e": 2.69}, "O": {"coordination": 3.2, "bond_A": 2.158, "bader_charge_e": -1.35}}, "mean_anion_shifts_from_fluorite_A": {"tetragonal_along_a": 0.378, "polar_along_c": 0.247, "antipolar_along_c": 0.253}, "mean_stress_in_the_plane_GPa": 7.2, "rms_shift_from_the_pure_phase_A": 0.14}, "r²SCAN": {"a_b_c_A": [5.423, 5.201, 5.088], "angles_deg": [89.7, 90.0, 90.0]}, "PBEsol": {"a_b_c_A": [5.39, 5.178, 5.055], "angles_deg": [89.7, 90.0, 90.0]}, "LDA": {"a_b_c_A": [5.344, 5.142, 5.008], "angles_deg": [89.8, 90.0, 90.0]}, "gap_eV": {"r²SCAN+rVV10": 3.79, "r²SCAN": 3.84, "PBEsol": 3.36, "LDA": 3.32, "HSE06": 4.85}, "lowest_sites_found": [{"what": "anion vacancy", "bonded_sites": ["La", "Zr", "Zr"], "nearest_dopant_A": 2.1}]}, "monoclinic (P2₁/c)": {"search": "PET-MAD relaxed 22 starts, of which 22 kept this phase, and r²SCAN+rVV10 refined 4.", "r²SCAN+rVV10": {"a_b_c_A": [5.406, 5.188, 5.182], "angles_deg": [90.0, 99.0, 90.0], "volume_per_cation_site_A3": 35.89, "by_element": {"La": {"coordination": 6.1, "bond_A": 2.359, "bader_charge_e": 2.14}, "Zr": {"coordination": 6.5, "bond_A": 2.139, "bader_charge_e": 2.68}, "O": {"coordination": 3.3, "bond_A": 2.147, "bader_charge_e": -1.34}}, "mean_stress_in_the_plane_GPa": -0.2}, "r²SCAN": {"a_b_c_A": [5.423, 5.201, 5.195], "angles_deg": [90.0, 99.1, 90.0]}, "PBEsol": {"a_b_c_A": [5.39, 5.178, 5.178], "angles_deg": [90.0, 99.5, 90.0]}, "LDA": {"a_b_c_A": [5.344, 5.142, 5.138], "angles_deg": [90.0, 99.5, 90.0]}, "gap_eV": {"r²SCAN+rVV10": 3.94, "r²SCAN": 3.99, "PBEsol": 3.46, "LDA": 3.41, "HSE06": 4.98}, "last_filled_and_first_empty_levels'_shifts_from_the_polar_phase_eV": {"HSE06": [0.05, 0.17]}, "lowest_sites_found": [{"what": "anion vacancy", "bonded_sites": ["La", "Zr", "Zr"], "nearest_dopant_A": 2.1}]}, "antipolar orthorhombic (Pbca)": {"search": "PET-MAD relaxed 18 starts, of which 18 kept this phase, and r²SCAN+rVV10 refined 1.", "r²SCAN+rVV10": {"a_b_c_A": [5.406, 5.188, 4.985], "angles_deg": [90.3, 90.2, 90.0], "volume_per_cation_site_A3": 34.95, "by_element": {"La": {"coordination": 6.5, "bond_A": 2.404, "bader_charge_e": 2.14}, "Zr": {"coordination": 6.7, "bond_A": 2.16, "bader_charge_e": 2.68}, "O": {"coordination": 3.3, "bond_A": 2.164, "bader_charge_e": -1.35}}, "mean_stress_in_the_plane_GPa": 6.2}, "r²SCAN": {"a_b_c_A": [5.423, 5.201, 4.999], "angles_deg": [90.3, 90.2, 90.0]}, "PBEsol": {"a_b_c_A": [5.39, 5.178, 4.974], "angles_deg": [90.3, 90.2, 90.0]}, "LDA": {"a_b_c_A": [5.344, 5.142, 4.936], "angles_deg": [90.3, 90.2, 90.0]}, "gap_eV": {"r²SCAN+rVV10": 4.01, "r²SCAN": 4.08, "PBEsol": 3.55, "LDA": 3.51, "HSE06": 5.08}, "last_filled_and_first_empty_levels'_shifts_from_the_polar_phase_eV": {"HSE06": [-0.04, 0.19]}, "lowest_sites_found": [{"what": "anion vacancy", "bonded_sites": ["La", "Zr", "Zr"], "nearest_dopant_A": 2.0}]}, "tetragonal (P4₂/nmc)": {"search": "PET-MAD relaxed 1 start, of which 0 kept this phase, and r²SCAN+rVV10 refined 1.", "not_found": "In r²SCAN+rVV10 it distorted past our own limits for counting it as that phase. It ended 0.47 Å rms from the pure tetragonal phase, with 1 atom over 0.7 Å from its sites, and 16% of the way to the antipolar phase. That end lies at -25.8 meV per formula unit from the polar phase."}, "best-oriented polar": {"search": "PET-MAD relaxed 18 starts, of which 18 kept this phase, and r²SCAN+rVV10 refined 2.", "r²SCAN+rVV10": {"a_b_c_A": [5.406, 5.188, 5.032], "angles_deg": [89.7, 90.1, 90.0], "volume_per_cation_site_A3": 35.28, "by_element": {"La": {"coordination": 6.5, "bond_A": 2.407, "bader_charge_e": 2.15}, "Zr": {"coordination": 6.4, "bond_A": 2.149, "bader_charge_e": 2.68}, "O": {"coordination": 3.2, "bond_A": 2.155, "bader_charge_e": -1.35}}, "mean_stress_in_the_plane_GPa": 5.0}, "r²SCAN": {"a_b_c_A": [5.423, 5.201, 5.047], "angles_deg": [89.7, 90.1, 90.0]}, "PBEsol": {"a_b_c_A": [5.39, 5.178, 5.019], "angles_deg": [89.7, 90.1, 90.0]}, "LDA": {"a_b_c_A": [5.344, 5.142, 4.977], "angles_deg": [89.7, 90.1, 90.0]}, "gap_eV": {"r²SCAN+rVV10": 3.88, "r²SCAN": 3.92, "PBEsol": 3.43, "LDA": 3.41, "HSE06": 4.94}, "last_filled_and_first_empty_levels'_shifts_from_the_polar_phase_eV": {"HSE06": [-0.01, 0.08]}}, "non-polar orthorhombic (Pbcn)": {"not_found": "It wasn't found without stress, so it wasn't tried as a film."}}, "r²SCAN+rVV10_structure_of_the_polar_phase": {"cell_A": [[10.812, 0.0, 0.0], [0.0, 10.377, 0.0], [0.006, 0.04, 10.139]], "fractional_positions": {"La": "0.0055 0.0005 0.0039; 0.2449 0.4977 0.2484", "Zr": "0.0137 0.0077 0.5001; 0.9798 0.2482 0.2557; 0.9804 0.2460 0.7520; 0.0102 0.5095 0.9991; 0.0159 0.5069 0.5030; 0.9882 0.7407 0.2511; 0.9850 0.7378 0.7456; 0.2351 0.0114 0.2567; 0.2352 0.0029 0.7435; 0.2591 0.2314 0.9793; 0.2633 0.2395 0.5051; 0.2350 0.5078 0.7534; 0.2681 0.7460 0.0005; 0.2660 0.7450 0.5017; 0.5139 0.0086 0.0015; 0.5165 0.0052 0.5033; 0.5015 0.2371 0.2588; 0.4860 0.2441 0.7514; 0.5135 0.5100 0.9941; 0.5124 0.5118 0.4955; 0.4886 0.7494 0.2497; 0.4853 0.7430 0.7492; 0.7403 0.0081 0.2491; 0.7341 0.0067 0.7514; 0.7601 0.2476 0.0012; 0.7643 0.2432 0.5028; 0.7348 0.5138 0.2520; 0.7321 0.5078 0.7462; 0.7653 0.7386 0.9949; 0.7661 0.7457 0.4998", "O": "0.1515 0.1559 0.1312; 0.1077 0.1423 0.3753; 0.1390 0.1360 0.6211; 0.1213 0.1519 0.8645; 0.0538 0.4076 0.1758; 0.1692 0.3968 0.4427; 0.0648 0.4098 0.6862; 0.1871 0.4116 0.9444; 0.1314 0.6572 0.1185; 0.1105 0.6419 0.3790; 0.1421 0.6382 0.6242; 0.1086 0.6333 0.8692; 0.0772 0.9083 0.2043; 0.1884 0.9140 0.4378; 0.0673 0.9043 0.6769; 0.1911 0.8997 0.9138; 0.3927 0.1430 0.1210; 0.3658 0.1154 0.3738; 0.3923 0.1124 0.6234; 0.3632 0.1011 0.8708; 0.4140 0.3577 0.4034; 0.3145 0.3401 0.6794; 0.4243 0.3471 0.9228; 0.3977 0.6251 0.1184; 0.3705 0.6247 0.3795; 0.3883 0.6070 0.6269; 0.3610 0.6121 0.8740; 0.3259 0.8600 0.1679; 0.4325 0.8522 0.4220; 0.3235 0.8434 0.6723; 0.4388 0.8445 0.9226; 0.6398 0.1416 0.1287; 0.6158 0.1387 0.3812; 0.6408 0.1406 0.6290; 0.6050 0.1413 0.8789; 0.5427 0.4070 0.1692; 0.6698 0.4006 0.4178; 0.5644 0.4041 0.6678; 0.6735 0.4056 0.9198; 0.6408 0.6386 0.1236; 0.6122 0.6426 0.3733; 0.6372 0.6394 0.6212; 0.6126 0.6426 0.8716; 0.5723 0.9116 0.1761; 0.6826 0.9051 0.4224; 0.5697 0.9054 0.6741; 0.6829 0.9099 0.9272; 0.8781 0.1264 0.1359; 0.8598 0.1094 0.3812; 0.8909 0.1115 0.6264; 0.8491 0.1213 0.8701; 0.8055 0.3532 0.1740; 0.9228 0.3480 0.4267; 0.8163 0.3466 0.6735; 0.9306 0.3422 0.9287; 0.8864 0.6136 0.1232; 0.8599 0.6112 0.3731; 0.8873 0.6096 0.6226; 0.8569 0.5959 0.8732; 0.8279 0.8537 0.1647; 0.9319 0.8428 0.4277; 0.8166 0.8452 0.6725; 0.9238 0.8205 0.9138"}}, "run_times": ["one phase's search with PET-MAD, and its r²SCAN+rVV10 relaxations in our DFT code, 10 runs (95 atoms): 494 to 3,604 s each on 4 vCPUs (AMD EPYC).", "tighter r²SCAN+rVV10 relaxations of the phases in our DFT code, 5 runs (95 atoms): 51 to 110 s each on 8 vCPUs (AMD EPYC, AMD EPYC 9755, Intel Xeon 6975P-C).", "one phase's r²SCAN+rVV10 relaxations in our DFT code as a clamped film, with starts and steps from PET-MAD, 5 runs (95 atoms): 121 to 408 s each on 8 vCPUs (AMD EPYC, AMD EPYC 9755, Intel Xeon).", "r²SCAN+rVV10 single points in our DFT code, with a search for lower electronic states and Bader charges (95 atoms): 1,266 s on 8 vCPUs (AMD EPYC 9755).", "the phases, bands and saddle relaxed again in r²SCAN, in our DFT code, with steps from PET-MAD (95 atoms): 1,079 s on 8 vCPUs (AMD EPYC 9755).", "tighter r²SCAN relaxations of the phases in our DFT code (95 atoms): 191 s on 8 vCPUs (AMD EPYC 9755).", "r²SCAN single points in our DFT code, with a search for lower electronic states (95 atoms): 582 s on 8 vCPUs (AMD EPYC 9755).", "the phases, bands and saddle relaxed again in PBEsol, in our DFT code, with steps from PET-MAD (95 atoms): 3,606 s on 8 vCPUs (AMD EPYC 9755).", "tighter PBEsol relaxations of the phases in our DFT code (95 atoms): 210 s on 8 vCPUs (AMD EPYC 9755).", "PBEsol single points in our DFT code, with a search for lower electronic states (95 atoms): 180 s on 8 vCPUs (AMD EPYC 9755).", "the phases, bands and saddle relaxed again in LDA, in our DFT code, with steps from PET-MAD (95 atoms): 1,927 s on 8 vCPUs (AMD EPYC 9755).", "tighter LDA relaxations of the phases in our DFT code (95 atoms): 177 s on 8 vCPUs (AMD EPYC 9755).", "LDA single points in our DFT code, with a search for lower electronic states (95 atoms): 148 s on 8 vCPUs (AMD EPYC 9755).", "HSE06 single points in our DFT code, with a search for lower electronic states, 2 runs (95 atoms): 13 to 51 s each on one H100."]}